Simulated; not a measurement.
{"formula": "HgIn2S4", "space_group": "Fd-3m", "property": "relaxed structure and ground state", "method": {"name": "LDA", "program": "dft", "in_general": "The crystal is relaxed with density functional theory in a plane-wave PAW code, using LDA, the local density approximation, with spin. DFT starts from a learned potential's guess (PET-MAD or PET-OMat) where that lies near the starting structure, and from the starting structure too where the guess goes far. A few collinear magnetic orders are tried wherever a moment survives, and the relaxation keeps the starting symmetry unless such an order lowers it. All this is at 0 K, for perfectly ordered crystals, without zero-point energy, spin–orbit coupling, a Hubbard U or long-range dispersion forces.", "caveats": ["Its PAW files were made for PBE, and in tests two programs' LDA formation energies typically differed by 0.01 eV per atom, and by 0.02 in oxides."]}, "structure": {"origin_choice": 2, "cell": {"a": 10.771}, "sites": [["Hg", "8a", 0.125, 0.125, 0.125], ["In", "16d", 0.5, 0.5, 0.5], ["S", "32e", 0.2596, 0.2596, 0.2596]], "relaxed_in": "LDA", "starting_structure": "a measured one from the Crystallography Open Database", "before_relaxation": {"space_group": "Fd-3m", "origin_choice": 2, "cell": {"a": 10.812}, "sites": [["Hg", "8a", 0.125, 0.125, 0.125], ["In", "16d", 0.5, 0.5, 0.5], ["S", "32e", 0.263, 0.263, 0.263]]}}, "values": {"volume_Å3_per_atom": 22.32, "density_g_per_cm3": 5.94, "formation_energy_eV_per_atom": -0.524, "band_gap_eV": 0.47, "least_direct_gap_eV": 0.74, "magnetic_order": "none"}, "measured": ["Measured at an unlisted temperature: a = 10.812 Å (Hahn and Klingler, Zeitschrift für anorganische und allgemeine Chemie, 1950; COD 9012324). The relaxed volume is 1.1% smaller. In the measured cell, the relaxed fractional coordinates put every atom within 0.07 Å of its measured place."], "notes_on_the_results": {"notes": ["Relaxed HgIn₂S₄: space group Fd-3m, 14 atoms in the primitive cell, 22.32 Å³ per atom, 5.94 g/cm³", "Neighbours: Hg has 4 S at 2.51 Å [HgS₄ tetrahedron]. In has 6 S at 2.59 Å [InS₆ octahedron, angles 85 to 95°]. S has 1 Hg at 2.51 Å and 3 In at 2.59 Å. The shortest In–In distance is 3.81 Å.", "Formation energy: −0.524 eV per atom, from solid Hg (space group R-3m), tetragonal In (space group I4/mmm) and orthorhombic S₈ (space group Fddd).", "Magnetism: no moments survive from a start with parallel spins.", "Band gap (LDA): 0.47 eV, indirect, from a point near k = (0.56, 0.56, 0) to Γ. The least direct gap is 0.74 eV, at Γ. Here k is in the reciprocal axes of the conventional cell."]}, "run_times": {"this_calculation": ["LDA single point, 3 runs (14 atoms): from 8 s (3×3×3 k-mesh, spin-polarised) to 8 s (5×5×5 k-mesh) on 4 vCPUs (Intel Xeon), summing to 24 s.", "LDA relaxation (14 atoms, 4×4×4 k-mesh, 4 steps): 11 s on 4 vCPUs (Intel Xeon).", "LDA single point with band energies, 2 runs (14 atoms, 4×4×4 k-mesh): 9 s (bands at 9 k-points) and 16 s (bands at 33 k-points) on 4 vCPUs (Intel Xeon).", "Together these used 4.0 vCPU-minutes."]}}